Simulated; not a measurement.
{"formula": "CaNi2Si", "space_group": "R-3m", "property": "orbital make-up of the electronic states", "method": {"name": "r²SCAN, with Löwdin's projections of the states", "program": "our DFT code", "known_error": "In our tests on 61 crystals, our DFT code and VASP agreed within 0.05 eV on a centre and 1 point on a share nine times in ten, but another choice of orbitals often changes a share by 10 to 60% of itself, and typically moves a centre by 0.1 eV, or by 0.3 for an early metal's d and 0.7 for a metal's p."}, "notes": ["Our DFT code projects the states on free atoms' orbitals, made orthogonal by Löwdin's method, and our own script averages over energy, so counts and shares are approximate.", "A shell's centre is the mean energy of the middle 80% of its filled states, over all its element's atoms, and its marks are the means around their 10% and 90% points. Its count includes its share of the bonds, so a formally empty shell has one too.", "Energies are from the Fermi level, and states are counted down to −12 eV, or −17 for Si 3p. A shell may have gaps between its marks, so its centre is a mean and needn't be a level. Weight in a distant band can pull a mark far out, and the centre too.", "Densities of states are of both spins, and are converged to about 5%, except beside narrow peaks and in dips. Those at the Fermi level are averaged over about 0.1 eV, so beside a steep edge they take in its tail.", "The rest of the states lies in shells that aren't named, such as most elements' outer s, or in no orbital, as between the atoms. Most metals' empty p shells aren't projected on, so their neighbours' counts and shares take in part of that weight.", "The empty d shell of Ca is projected on for the shares, and not for the counts.", "The d shell of Ca is wide enough to take in part of the neighbours' states, so its weight at the Fermi level can be too high."], "values": {"filled_shells": {"Ni 3d": {"electrons_per_atom": 9.0, "centre_eV": -2.03, "lower_mark_eV": -3.7, "upper_mark_eV": -0.9}, "Si 3p": {"electrons_per_atom": 3.5, "centre_eV": -3.6, "lower_mark_eV": -5.6, "upper_mark_eV": -0.8}}, "states_at_the_fermi_level_per_eV_per_atom": 0.51, "mean_states_per_eV_per_atom_in_ranges_from_the_fermi_level": {"−1.5 to 0 eV": 1.24, "−0.3 to 0 eV": 0.59, "0 to 0.3 eV": 0.49, "0 to 1.5 eV": 0.46}, "shares_at_the_fermi_level_percent": {"Ni 3d": 49, "Si 3p": 20, "Ca 3d": 12, "the rest": 19}, "states_at_the_fermi_level_per_eV_per_atom_of_its_element": {"Ca 3d": 0.24, "Ni 3d": 0.5, "Si 3p": 0.42}}, "structure": {"cell": {"a": 3.97, "c": 14.789}, "sites": [["Ca", "3a", 0, 0, 0], ["Ni", "6c", 0, 0, 0.1903], ["Si", "3b", 0, 0, 0.5]], "relaxed_in": "r²SCAN", "starting_structure": "a calculated one from the Alexandria database"}, "ground_state": {"method": "r²SCAN", "program": "our DFT code", "energy_above_hull_meV_per_atom": 9, "magnetic_order": "none"}, "notes_on_the_results": {"notes": ["Within 1.5 eV of the Fermi level the density of states, per eV and atom and averaged over about 0.1 eV, is highest (2.71) at −1.10 eV. It stays above half of that from −1.48 to −0.83 eV. Within 1.5 eV of the Fermi level it is lowest (0.38) at +0.90 eV.", "The remaining notes are on the crystal's structure and ground state.", "The crystal lies 9 meV per atom above another structure of this formula, a measured one (COD 1534602) in space group P6_3/mmc."]}, "run_times": {"this_property": ["Our DFT code, r²SCAN single point with density of states, 2 runs (4 atoms, 11×11×11 k-mesh, 20×20×20 k-mesh for the density of states): 9 to 12 s each on 16 vCPUs.", "Of these, the runs added for the analysis of the shells (methods run: r²SCAN) used 2.4 vCPU-minutes.", "Of these, the runs added for the analysis of the Fermi level (methods run: r²SCAN) used 3.2 vCPU-minutes.", "A calculation may also rest on runs that weren't added for it."]}}